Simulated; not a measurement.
{"formula": "Ti3Mn2Ir", "space_group": "P4/mmm", "property": "Mössbauer parameters", "of": {"nucleus": "193Ir"}, "method": {"name": "r²SCAN", "program": "dft", "known_error": "These runs use the DFT code's usual PAW data, as the ground state did."}, "notes": ["The hyperfine field rests on the calculated magnetic order, leaves out its orbital and dipolar parts, which can be as large, and isn't given as a value. It has hardly been tested at this nucleus, and may be several times off.", "Spin–orbit coupling is left out, which can move the gradients at and beside Ir. In our tests it moved some heavy elements' by next to nothing, and Bi's in Bi₂Se₃ by over half.", "The gradients are those of the magnetic state, whose order, uneven filling of the orbitals or slight distortion can give a site a gradient or an asymmetry that the structure's symmetry forbids.", "The remaining notes are on the crystal's structure and ground state.", "r²SCAN can give a metal moments that are too large, or that the real one lacks, and can choose the wrong order."], "values": {"sites": {"Ir": {"isomer_shift_mm_per_s": 1.37, "quadrupole_splitting_mm_per_s": -1.63, "Vzz_1e21_V_per_m2": -10.6, "asymmetry": 0, "Vzz_axis": "along c", "contact_hyperfine_field_T": null}}}, "structure": {"cell": {"a": 3.008, "c": 9.093}, "sites": [["Ti", "1a", 0, 0, 0], ["Ti", "2g", 0, 0, 0.3208], ["Mn", "2h", 0.5, 0.5, 0.1653], ["Ir", "1d", 0.5, 0.5, 0.5]], "relaxed_in": "r²SCAN", "starting_structure": "a calculated one from the Alexandria database"}, "ground_state": {"method": "r²SCAN", "program": "dft", "energy_above_hull_meV_per_atom": 25, "magnetic_order": "ferrimagnetic"}, "notes_on_the_results": {"notes": ["The parameters are for atoms at rest. Velocities are for the γ ray of 73 keV. The splitting has the sign of eQVzz, for the ground level's tabulated quadrupole moment Q of +751 mb (Stone, IAEA, INDC(NDS)-0833, 2021).", "At Ir the calculation gives a contact hyperfine field of +5.9 T, counted as positive along the crystal's net spin moment.", "By Löwdin's projections in the DFT code, Ir's d orbitals hold 8.01 electrons, and dxy + dx²−y² − (dxz + dyz)/2 − dz² is +0.02, with z along the axis of Vzz. These counts move charge from anions to cations, so they compare only between sites with like neighbours, and to about 0.03 electron. A positive imbalance makes Vzz more positive, but uneven p orbitals, which aren't counted, often outweigh it.", "The isomer shift is against Ir metal, from the density at the nucleus by a straight line that is fitted to the measured shifts of 7 sites. So few sites make the known error itself unsure, and five of them are complex ions, which we calculated in salts of our own choice."]}, "run_times": {"this_property": ["r²SCAN single point with electric field gradients (6 atoms, 4,704 k-points, spin-polarised): 2.4 min on 4 vCPUs (Intel Xeon).", "r²SCAN single point with electric field gradients on a coarser k-mesh as a check (6 atoms, 2,250 k-points, spin-polarised): 2.4 min on 4 vCPUs (Intel Xeon).", "r²SCAN single point (6 atoms, 1,024 k-points, spin-polarised): 86 s on 4 vCPUs (AMD EPYC).", "Together these used 25 vCPU-minutes."]}}